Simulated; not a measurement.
{"molecule": "MoCl4(PMe3)2", "what": "The cross section and rate for the ionisation of tetrachlorobis(trimethylphosphine)molybdenum by electrons, with its polarisability, in the gas", "formula": "C6H18Cl4MoP2", "ligands": {"PMe3": "trimethylphosphine"}, "about": "Each species is calculated as one molecule in vacuum, in its lowest form found. Molecules are chosen to fill series, and some have never been made.", "series": ["The ions of MoCl4L2 (L neutral), in the gas", "The ions of MoClₙ(PMe3)2, in the gas", "The ions of MoCl4(PMe3)ₙ, in the gas"], "method": {"structure": "The lowest form found of the neutral, a triplet, from starts that the learned potential OrbMol-v2 proposed. It was relaxed in ωB97X-D3(BJ), in PySCF.", "cross_section": "The binary-encounter-Bethe (BEB) model of Kim and Rudd (Phys. Rev. A 50, 3954), a formula with no fitted constant, on the binding and kinetic energies of Hartree–Fock orbitals from PySCF 2.15.1. Those are in def2-TZVP. The level with the largest share (62%) of the orbital that ωB97X-D3(BJ)'s ion lacks is moved to ωB97M-V's vertical ionisation energy, as is any that lies above that, and the others keep Hartree–Fock's energies, which are often too deep. The rates depend strongly on those levels, so they're rougher than the peak. It's the total over all the ions that a collision gives, but leaves out excitation followed by autoionisation. Orbitals of like energies are listed together. Atoms beyond Ne have that basis uncontracted, and SBKJC core potentials, after Huo and Kim (Chem. Phys. Lett. 319, 576). Ionisation from those cores is left out.", "on_G₀W₀'s_levels": "The same sum, on ωB97X-D3(BJ)'s orbitals in that basis, with their binding energies from PySCF's G₀W₀ (density-fitted, by analytic continuation), and with no level moved. Each estimates a band of the photoelectron spectrum, without spin–orbit coupling, though beyond about 20 eV a real band often breaks up into satellites. Levels that DFT puts deeper than 40 eV only keep DFT's energies, and are marked so. A level's make-up is Löwdin's, in the free atoms' orbitals. Each spin has levels of its own, which only roughly stand for the ion's multiplets.", "dipole_and_polarisability": "ωB97M-V without its VV10 term, in PySCF, with all electrons in x2c-TZVPPall and diffuse functions. The polarisability is the electronic part alone, from the dipole in small static fields."}, "checks_against_measurements": ["On 1 measured peak cross section of a transition metal's compound, BEB on Hartree–Fock's levels is off by 0.30 Å² (2.0%), but that is too few to judge. BEB on G₀W₀'s levels is off by 9.7%.", "The rates, and the cross sections away from the peak, aren't checked.", "On 23 measured first photoelectron bands of transition metals' compounds (mostly closed shells), G₀W₀ is off by a mean of 0.25 eV (2.6%) and at most 0.7 eV, which passes the limit of 5% that was set beforehand. Their deeper levels aren't checked.", "On 16 measured polarisabilities (of hydrides, halides, three metallocenes and OsO4), ωB97M-V is off by a mean of 0.31 Å³ (3.6%), which passes the limit of 6% that was set beforehand, as do its trends. It had no case like this one, so this counts as unchecked."], "doubts": ["Some of these results are doubtful; see the notes after them."], "vertical_ionisation_energy_eV": {"ωB97M-V": 7.98, "PBE0-D3(BJ)": 7.63, "r²SCAN-D4": 7.34, "B2GP-PLYP-D3(BJ)": 7.49}, "Hartree–Fock_orbitals_[binding_eV,kinetic_eV,electrons]": [[9.7, 25.1, 2], [10.5, 38.8, 2, "moved to the ionisation energy"], [10.6, 26.5, 2], [11.2, 24.7, 5], [11.9, 23.7, 3], [12.5, 23.9, 3], [12.5, 25.5, 3], [12.7, 23.1, 1], [12.9, 29.2, 1], [13.3, 27.0, 1], [13.3, 28.9, 7], [13.5, 22.6, 2], [14.1, 27.8, 1], [14.3, 23.2, 1], [14.4, 39.9, 1], [14.5, 31.0, 3], [15.1, 27.6, 4], [15.7, 26.2, 8], [16.5, 24.2, 8], [17.0, 22.3, 4], [20.4, 22.5, 4], [26.1, 33.6, 8], [28.1, 15.7, 6], [28.7, 19.2, 4], [28.7, 24.5, 2], [50.0, 50.9, 1], [51.5, 50.7, 2], [54.9, 50.4, 3], [83.1, 33.4, 1], [86.1, 33.0, 1], [305.9, 435.9, 12]], "BEB_cross_section_Å²": {"8 eV": 0.00457, "10 eV": 0.467, "12 eV": 1.62, "15 eV": 5.79, "20 eV": 15.4, "30 eV": 28.8, "50 eV": 39.4, "70 eV": 41.4, "100 eV": 39.8, "200 eV": 31.0, "500 eV": 17.9, "1000 eV": 10.8}, "its_peak": {"eV": 70, "Å²": 41.4}, "BEB_rate_coefficient_for_Maxwellian_electrons_m³_per_s": {"kT = 2 eV": {"value": 1.1e-15, "with_the_methods'_highest_and_lowest_ionisation_energies": [1.1e-15, 1.3e-15]}, "kT = 3 eV": {"value": 8.5e-15, "with_the_methods'_highest_and_lowest_ionisation_energies": [8.5e-15, 9.3e-15]}, "kT = 5 eV": {"value": 5.5e-14, "with_the_methods'_highest_and_lowest_ionisation_energies": [5.5e-14, 5.8e-14]}, "kT = 10 eV": {"value": 2.9e-13, "with_the_methods'_highest_and_lowest_ionisation_energies": [2.9e-13, 2.9e-13]}}, "on_G₀W₀'s_levels": {"G₀W₀_levels_[binding_eV,kinetic_eV,electrons,make-up]": [[8.1, 45.8, 2, "49% Mo 4d, 44% Cl 3p"], [8.8, 26.0, 2, "48% P 3p, 24% Cl 3p"], [9.6, 26.0, 2, "100% Cl 3p"], [10.2, 25.0, 5, "99% Cl 3p"], [10.6, 24.4, 1, "98% Cl 3p"], [10.9, 24.7, 2, "79% Cl 3p"], [11.2, 24.2, 2, "80% Cl 3p"], [11.2, 29.0, 1, "32% P 3p, 29% Mo 4d"], [11.4, 24.4, 4, "88% Cl 3p"], [11.5, 30.5, 1, "31% Mo 4d, 22% P 3p"], [11.6, 30.8, 2, "32% Cl 3p, 26% C 2p"], [12.2, 22.9, 2, "72% Cl 3p, 22% Mo 4d"], [12.4, 29.8, 8, "53% C 2p"], [12.6, 29.6, 1, "66% Cl 3p, 29% Mo 4d"], [12.9, 23.9, 2, "80% Cl 3p"], [12.9, 30.8, 1, "62% Cl 3p, 32% Mo 4d"], [14.0, 28.2, 4, "59% C 2p, 38% H 1s"], [14.6, 26.4, 8, "58% C 2p, 34% H 1s"], [15.2, 24.2, 8, "57% C 2p, 28% H 1s"], [15.7, 22.4, 4, "54% C 2p, 28% H 1s"], [18.2, 23.5, 4, "37% C 2p, 26% P 3s"], [22.8, 34.4, 8, "52% C 2s, 35% H 1s"], [23.3, 15.9, 6, "94% Cl 3s"], [23.9, 17.9, 2, "60% Cl 3s"], [24.7, 20.2, 2, "28% C 2s, 20% Cl 3s"], [24.7, 24.1, 2, "41% C 2s, 26% P 3s"], [45.3, 50.6, 1, "98% Mo 4p", "DFT's"], [46.4, 50.4, 2, "98% Mo 4p", "DFT's"], [47.6, 50.4, 3, "98% Mo 4p", "DFT's"], [74.1, 33.4, 2, "97% Mo 4s", "DFT's"], [279.9, 435.5, 12, "99% C 1s", "DFT's"]], "BEB_cross_section_Å²": {"10 eV": 0.638, "12 eV": 2.97, "15 eV": 9.3, "20 eV": 21.0, "30 eV": 36.3, "50 eV": 47.3, "70 eV": 48.7, "100 eV": 46.2, "200 eV": 35.4, "500 eV": 20.2, "1000 eV": 12.1}, "its_peak": {"eV": 66, "Å²": 48.7}, "BEB_rate_coefficient_for_Maxwellian_electrons_m³_per_s": {"kT = 2 eV": 1.7e-15, "kT = 3 eV": 1.3e-14, "kT = 5 eV": 7.7e-14, "kT = 10 eV": 3.7e-13}, "agreement": "Its first level, at 8.10 eV, is 1% above ωB97M-V's vertical ionisation energy without its spin–orbit shift. Its peak is 18% above that on Hartree–Fock's levels, and its rate at kT = 3 eV is 50% above theirs."}, "in_ωB97M-V": {"dipole_moment_D": 0.34, "mean_polarisability_Å³": 34.4}, "atoms_in_ωB97X-D3(BJ)_Å": "Mo 0.000 0.000 0.000; Cl 1.736 0.432 -1.488; Cl -1.050 -1.329 -1.614; Cl -1.715 -0.475 1.520; Cl 1.024 1.366 1.582; C 0.208 -3.539 0.745; P 1.164 -2.015 0.945; C 2.783 -2.375 0.217; C 1.464 -1.894 2.727; H 0.069 -3.738 -0.326; H -0.783 -3.392 1.197; H 0.717 -4.389 1.224; H 3.235 -3.268 0.675; H 2.661 -2.528 -0.864; H 3.440 -1.506 0.362; H 2.132 -1.044 2.921; H 0.506 -1.698 3.229; H 1.910 -2.821 3.115; C -3.125 1.591 -0.910; P -1.341 1.903 -0.941; C -0.969 2.248 -2.679; C -1.128 3.486 -0.086; H -3.677 2.418 -1.379; H -3.448 1.465 0.132; H -3.325 0.653 -1.447; H -1.105 1.322 -3.255; H 0.083 2.553 -2.766; H -1.625 3.038 -3.074; H -1.401 3.358 0.970; H -1.749 4.271 -0.542; H -0.068 3.773 -0.128", "notes_on_the_results": {"doubts": ["ωB97M-V lies 0.34 eV outside the other functionals' range for the vertical ionisation energy, so the main value is unsure. In smaller compounds of transition metals where it did so, CCSD(T) usually lay towards the others."]}, "run_times": ["ωB97X-D3(BJ) relaxations of a neutral species, with its vibrations, and its single points in four functionals and with spin–orbit coupling, and its ions at that structure, its Hartree–Fock orbitals and its dipole in small fields, in PySCF (31 atoms): 7,625 s on 16 vCPUs (Intel Xeon).", "ωB97X-D3(BJ) single points of a neutral and its cation, with the neutral's Hartree–Fock orbitals and G0W0 levels, in PySCF (31 atoms): 1,623 s on 32 vCPUs (Intel Xeon)."]}